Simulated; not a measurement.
{"series": "A radical breaks one of a surface atom's bonds (the etchant: Cl; the surface: Si(100)-(2×1), with one Cl on each dimer atom; the site: 1; the atom's end groups: Cl; the atom's bonds to the solid: 3; the atom that the radical attacks: the reacting one; the kind of bond: one to the solid)", "what_changes": "the atom's replaced neighbours, and where an atom has unlike bonds the one that breaks", "about": "These values are gathered from the members' own records, and the series may have further members that aren't given here. A pair of members is compared in the methods that have both. The methods disagree on it if two put it in opposite orders, each by more than any stated margin, and it's otherwise too close to tell if one is within that margin. Signs are counted likewise. A percentage is null where the mean size is within the margin. Agreement between methods doesn't show that they're right.", "quantities": [{"quantity": "the adsorption energy, in eV", "methods_and_checks": [{"for": ["1 Ge, bond to *Ge (a back bond)", "2 Ge, bond to *SiCl (a dimer bond)", "3 Ge, bond to *Ge (a back bond)", "3 Ge, bond to *GeCl (a dimer bond)"], "about": "Plane-wave PAW DFT on slabs in the DFT code, with no zero-point terms. A learned potential proposed the structures, r²SCAN+rVV10 converged them, and any other method is a single point on those. For five abstractions of H from silanes and germane by H or Br atoms in the gas, whose measured activation energies are 0.03 to 0.22 eV, r²SCAN+rVV10 and HSE06-D3(BJ) gave no barrier, and CCSD(T) on r²SCAN+rVV10's paths was 67% too low, so all missed our mark. The highest step of one atom's removal didn't predict the measured activation energies of eight whole etches of Si and SiO₂, and missed our mark. Three of those, all by halogens or their atoms, had a stage for which no path to a stable product was found, and the other five were off by 0.8 eV on average (about 80%). RPBE has no dispersion term, so can put a state that dispersion binds, as it does a large adsorbed molecule, far too high. The methods' agreement is therefore also counted without it."}, {"for": ["1 Ge, bond to *Si (a back bond)", "1 Ge, bond to *SiCl (a dimer bond)", "2 Ge, bond to *Ge (a back bond)", "none, bond to *Si (a back bond)", "none, bond to *SiCl (a dimer bond)"], "about": "Plane-wave PAW DFT on slabs in the DFT code, with no zero-point terms. A learned potential proposed the structures, r²SCAN+rVV10 converged them, and any other method is a single point on those. For five abstractions of H from silanes and germane by H or Br atoms in the gas, whose measured activation energies are 0.03 to 0.22 eV, r²SCAN+rVV10 and HSE06-D3(BJ) gave no barrier, and CCSD(T) on r²SCAN+rVV10's paths was 67% too low, so all missed our mark. The highest step of one atom's removal didn't predict the measured activation energies of eight whole etches of Si and SiO₂, and missed our mark. Three of those, all by halogens or their atoms, had a stage for which no path to a stable product was found, and the other five were off by 0.8 eV on average (about 80%). RPBE has no dispersion term, so can put a state that dispersion binds, as it does a large adsorbed molecule, far too high. The methods' agreement is therefore also counted without it. A value “on a cluster” is a hybrid's on the slab, corrected to the named method on a cluster that is cut from it, and so isn't independent of that hybrid's."}], "members": [{"member": "1 Ge, bond to *Ge (a back bond)", "note": "Its own record lists a doubt. One of its states has partly filled levels, and so no true spin state.", "r²SCAN+rVV10": -0.28, "rev-vdW-DF2": -0.41, "RPBE": -0.13}, {"member": "1 Ge, bond to *Si (a back bond)", "note": "Its own record lists a doubt.", "r²SCAN+rVV10": -0.28, "CCSD(T) on a cluster": -0.07, "rev-vdW-DF2": -0.41, "RPBE": -0.14, "ωB97M-V on a cluster": -0.1}, {"member": "1 Ge, bond to *SiCl (a dimer bond)", "note": "Its own record lists a doubt.", "r²SCAN+rVV10": -0.3, "HSE06-D3(BJ)": -0.24, "rev-vdW-DF2": -0.42, "RPBE": -0.12, "ωB97M-V on a cluster": -0.13}, {"member": "2 Ge, bond to *Ge (a back bond)", "note": "Its own record lists a doubt.", "r²SCAN+rVV10": -0.3, "HSE06-D3(BJ)": -0.24, "rev-vdW-DF2": -0.42, "RPBE": -0.13, "ωB97M-V on a cluster": -0.12}, {"member": "2 Ge, bond to *SiCl (a dimer bond)", "note": "Its own record lists a doubt. One of its states has partly filled levels, and so no true spin state.", "r²SCAN+rVV10": -0.3, "HSE06-D3(BJ)": -0.24, "rev-vdW-DF2": -0.42, "RPBE": -0.12}, {"member": "3 Ge, bond to *Ge (a back bond)", "note": "Its own record lists a doubt. One of its states has partly filled levels, and so no true spin state.", "r²SCAN+rVV10": -0.38, "HSE06-D3(BJ)": -0.24, "rev-vdW-DF2": -0.52}, {"member": "3 Ge, bond to *GeCl (a dimer bond)", "note": "Its own record lists a doubt. One of its states has partly filled levels, and so no true spin state.", "r²SCAN+rVV10": -0.37, "HSE06-D3(BJ)": -0.3, "rev-vdW-DF2": -0.47, "RPBE": -0.14}, {"member": "none, bond to *Si (a back bond)", "note": "Its own record lists a doubt.", "r²SCAN+rVV10": -0.26, "CCSD(T) on a cluster": -0.11, "rev-vdW-DF2": -0.4, "ωB97M-V on a cluster": -0.11}, {"member": "none, bond to *SiCl (a dimer bond)", "note": "Its own record lists a doubt.", "r²SCAN+rVV10": -0.3, "CCSD(T) on a cluster": -0.07, "HSE06-D3(BJ)": -0.23, "rev-vdW-DF2": -0.41, "RPBE": -0.12, "ωB97M-V on a cluster": -0.14}]}, {"quantity": "the reaction energy, in eV", "methods_and_checks": [{"for": ["1 Ge, bond to *Ge (a back bond)", "2 Ge, bond to *SiCl (a dimer bond)", "3 Ge, bond to *Ge (a back bond)", "3 Ge, bond to *GeCl (a dimer bond)"], "about": "Plane-wave PAW DFT on slabs in the DFT code, with no zero-point terms. A learned potential proposed the structures, r²SCAN+rVV10 converged them, and any other method is a single point on those. For five abstractions of H from silanes and germane by H or Br atoms in the gas, whose measured activation energies are 0.03 to 0.22 eV, r²SCAN+rVV10 and HSE06-D3(BJ) gave no barrier, and CCSD(T) on r²SCAN+rVV10's paths was 67% too low, so all missed our mark. The highest step of one atom's removal didn't predict the measured activation energies of eight whole etches of Si and SiO₂, and missed our mark. Three of those, all by halogens or their atoms, had a stage for which no path to a stable product was found, and the other five were off by 0.8 eV on average (about 80%). RPBE has no dispersion term, so can put a state that dispersion binds, as it does a large adsorbed molecule, far too high. The methods' agreement is therefore also counted without it."}, {"for": ["1 Ge, bond to *Si (a back bond)", "1 Ge, bond to *SiCl (a dimer bond)", "2 Ge, bond to *Ge (a back bond)", "none, bond to *Si (a back bond)", "none, bond to *SiCl (a dimer bond)"], "about": "Plane-wave PAW DFT on slabs in the DFT code, with no zero-point terms. A learned potential proposed the structures, r²SCAN+rVV10 converged them, and any other method is a single point on those. For five abstractions of H from silanes and germane by H or Br atoms in the gas, whose measured activation energies are 0.03 to 0.22 eV, r²SCAN+rVV10 and HSE06-D3(BJ) gave no barrier, and CCSD(T) on r²SCAN+rVV10's paths was 67% too low, so all missed our mark. The highest step of one atom's removal didn't predict the measured activation energies of eight whole etches of Si and SiO₂, and missed our mark. Three of those, all by halogens or their atoms, had a stage for which no path to a stable product was found, and the other five were off by 0.8 eV on average (about 80%). RPBE has no dispersion term, so can put a state that dispersion binds, as it does a large adsorbed molecule, far too high. The methods' agreement is therefore also counted without it. A value “on a cluster” is a hybrid's on the slab, corrected to the named method on a cluster that is cut from it, and so isn't independent of that hybrid's."}], "members": [{"member": "1 Ge, bond to *Ge (a back bond)", "note": "Its own record lists a doubt. One of its states has partly filled levels, and so no true spin state.", "r²SCAN+rVV10": -1.55, "HSE06-D3(BJ)": -1.46, "rev-vdW-DF2": -1.58, "RPBE": -0.84}, {"member": "1 Ge, bond to *Si (a back bond)", "note": "Its own record lists a doubt.", "r²SCAN+rVV10": -1.46, "CCSD(T) on a cluster": -1.18, "HSE06-D3(BJ)": -1.4, "rev-vdW-DF2": -1.47, "RPBE": -0.72, "ωB97M-V on a cluster": -1.37}, {"member": "1 Ge, bond to *SiCl (a dimer bond)", "note": "Its own record lists a doubt.", "r²SCAN+rVV10": -1.6, "HSE06-D3(BJ)": -1.6, "rev-vdW-DF2": -1.56, "RPBE": -0.74, "ωB97M-V on a cluster": -1.57}, {"member": "2 Ge, bond to *Ge (a back bond)", "note": "Its own record lists a doubt.", "r²SCAN+rVV10": -1.59, "HSE06-D3(BJ)": -1.49, "rev-vdW-DF2": -1.62, "RPBE": -0.9, "ωB97M-V on a cluster": -1.53}, {"member": "2 Ge, bond to *SiCl (a dimer bond)", "note": "Its own record lists a doubt. One of its states has partly filled levels, and so no true spin state.", "r²SCAN+rVV10": -1.6, "HSE06-D3(BJ)": -1.59, "rev-vdW-DF2": -1.55, "RPBE": -0.74}, {"member": "3 Ge, bond to *Ge (a back bond)", "note": "Its own record lists a doubt. One of its states has partly filled levels, and so no true spin state.", "r²SCAN+rVV10": -1.6, "HSE06-D3(BJ)": -1.5, "rev-vdW-DF2": -1.64, "RPBE": -0.92}, {"member": "3 Ge, bond to *GeCl (a dimer bond)", "note": "Its own record lists a doubt. One of its states has partly filled levels, and so no true spin state.", "r²SCAN+rVV10": -1.72, "HSE06-D3(BJ)": -1.69, "rev-vdW-DF2": -1.7, "RPBE": -0.89}, {"member": "none, bond to *Si (a back bond)", "note": "Its own record lists a doubt.", "r²SCAN+rVV10": -1.44, "CCSD(T) on a cluster": -1.16, "HSE06-D3(BJ)": -1.37, "rev-vdW-DF2": -1.44, "RPBE": -0.69, "ωB97M-V on a cluster": -1.34}, {"member": "none, bond to *SiCl (a dimer bond)", "note": "Its own record lists a doubt.", "r²SCAN+rVV10": -1.6, "CCSD(T) on a cluster": -1.4, "HSE06-D3(BJ)": -1.6, "rev-vdW-DF2": -1.57, "RPBE": -0.74, "ωB97M-V on a cluster": -1.57}], "agreement": {"margin": 0.03, "all methods but RPBE and CCSD(T) on a cluster and ωB97M-V on a cluster": {"on_each_member's_sign": {"agree": 9, "disagree": 0}, "on_each_pair's_order": {"agree": 21, "disagree": 6, "too_close_to_tell": 9}}, "all methods": {"on_each_member's_sign": {"agree": 9, "disagree": 0}, "on_each_pair's_order": {"agree": 16, "disagree": 9, "too_close_to_tell": 11}}, "HSE06-D3(BJ) against r²SCAN+rVV10": {"on_each_member's_sign": {"agree": 9, "disagree": 0}, "on_each_pair's_order": {"agree": 24, "disagree": 0, "too_close_to_tell": 12}, "mean_difference": 0.0511, "mean_absolute_difference_as_percent_of_the_mean_size": 3.2, "mean_absolute_difference_in_changes_between_members_as_percent_of_their_mean_size": 54.5}, "rev-vdW-DF2 against r²SCAN+rVV10": {"on_each_member's_sign": {"agree": 9, "disagree": 0}, "on_each_pair's_order": {"agree": 22, "disagree": 0, "too_close_to_tell": 14}, "mean_difference": 0.00333, "mean_absolute_difference_as_percent_of_the_mean_size": 1.8, "mean_absolute_difference_in_changes_between_members_as_percent_of_their_mean_size": 43.6}, "RPBE against r²SCAN+rVV10": {"on_each_member's_sign": {"agree": 9, "disagree": 0}, "on_each_pair's_order": {"agree": 17, "disagree": 3, "too_close_to_tell": 16}, "mean_difference": 0.776, "mean_absolute_difference_as_percent_of_the_mean_size": 49.3, "mean_absolute_difference_in_changes_between_members_as_percent_of_their_mean_size": 98.2}, "ωB97M-V on a cluster against r²SCAN+rVV10": {"on_each_member's_sign": {"agree": 5, "disagree": 0}, "on_each_pair's_order": {"agree": 6, "disagree": 0, "too_close_to_tell": 4}, "mean_difference": 0.062, "mean_absolute_difference_as_percent_of_the_mean_size": 4.0, "mean_absolute_difference_in_changes_between_members_as_percent_of_their_mean_size": 43.5}, "CCSD(T) on a cluster against r²SCAN+rVV10": {"on_each_member's_sign": {"agree": 3, "disagree": 0}, "on_each_pair's_order": {"agree": 2, "disagree": 0, "too_close_to_tell": 1}, "mean_difference": 0.253, "mean_absolute_difference_as_percent_of_the_mean_size": 16.9, "mean_absolute_difference_in_changes_between_members_as_percent_of_their_mean_size": 50.0}}}]}